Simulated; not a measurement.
{"formula": "C38H30S2", "space_group": "P-1", "property": "effective masses", "method": {"name": "r²SCAN+rVV10 without spin–orbit coupling or phonons, as the bare bands' conductivity masses, averaged over each edge's carriers at 300 K", "program": "The DFT code and BoltzTraP2 26.3.1", "known_error": "We have no test on crystals of molecules or on bands as narrow as its electrons', whose masses depend strongly on the functional, and whose real carriers often hop as small polarons."}, "notes": ["A carrier's mass is the harmonic mean over directions.", "The distance to the next band is the least at one k-point, among the states within 0.1 eV of the edge.", "A density-of-states mass gives the effective density of states at 300 K, and can lie under the conductivity mass where a band isn't parabolic.", "Values are capped at 50 mₑ. A heavier mass is only rough, and the interpolation's noise can make it far too light.", "Coordinates of k are in the reciprocal axes of the conventional cell."], "caution": "The crystal's structure or ground state is in some doubt; see the notes after the results.", "structure": {"cell": {"a": 6.643, "b": 7.882, "c": 12.85, "alpha": 83.31, "beta": 90.87, "gamma": 83.2}, "sites": [["C", "2i", 0.0309, 0.0262, 0.1933], ["C", "2i", 0.0552, 0.7381, 0.9473], ["C", "2i", 0.0772, 0.1233, 0.098], ["C", "2i", 0.1509, 0.9307, 0.7591], ["C", "2i", 0.18, 0.5134, 0.2158], ["C", "2i", 0.1959, 0.8861, 0.2228], ["C", "2i", 0.2117, 0.7652, 0.3194], ["C", "2i", 0.2135, 0.5868, 0.3164], ["C", "2i", 0.2371, 0.6949, 0.8979], ["C", "2i", 0.2307, 0.8279, 0.417], ["C", "2i", 0.2328, 0.4771, 0.4097], ["C", "2i", 0.2424, 0.0152, 0.4236], ["C", "2i", 0.248, 0.7129, 0.5086], ["C", "2i", 0.2483, 0.5368, 0.5068], ["C", "2i", 0.2668, 0.4139, 0.6054], ["C", "2i", 0.2841, 0.7904, 0.8052], ["C", "2i", 0.2713, 0.0447, 0.067], ["C", "2i", 0.3339, 0.8995, 0.1448], ["C", "2i", 0.4123, 0.0646, 0.9919], ["H", "2i", 0.0196, 0.6645, 0.0198], ["H", "2i", 0.0312, 0.566, 0.1808], ["H", "2i", 0.0946, 0.0925, 0.4091], ["H", "2i", 0.1904, 0.0064, 0.6879], ["H", "2i", 0.2423, 0.4813, 0.6745], ["H", "2i", 0.1561, 0.3222, 0.6042], ["H", "2i", 0.1821, 0.374, 0.23], ["H", "2i", 0.23, 0.3406, 0.4066], ["H", "2i", 0.2643, 0.7621, 0.5834], ["H", "2i", 0.2982, 0.0356, 0.501], ["H", "2i", 0.2927, 0.5425, 0.1573], ["H", "2i", 0.3429, 0.5868, 0.9322], ["H", "2i", 0.344, 0.0672, 0.3651], ["H", "2i", 0.4272, 0.7557, 0.7688], ["H", "2i", 0.4177, 0.3409, 0.6134], ["S", "2i", 0.4308, 0.2097, 0.8807]], "relaxed_in": "r²SCAN+rVV10", "starting_structure": "a measured one from the Crystallography Open Database"}, "values": {"electron_mass_mₑ": 12, "electron_masses_by_direction_mₑ": {"at 14° from [11−1]": 5.9, "at 21° from the normal to the bc plane": 18, "at 17° from b": "over 50"}, "electron_density_of_states_mass_mₑ": 10, "effective_density_of_conduction_states_at_300_K_per_cm3": 8.1e+20, "conduction_bottom_at": "zone-boundary point k = (0.5, 0.5, 0)", "distance_to_the_next_conduction_band_eV": 2.02, "hole_mass_mₑ": 1.7, "hole_masses_by_direction_mₑ": {"at 5° from [11−1]": 0.81, "at 29° from the normal to the bc plane": 2.0, "at 25° from b": 36}, "hole_density_of_states_mass_mₑ": 3.4, "effective_density_of_valence_states_at_300_K_per_cm3": 1.5e+20, "valence_top_at": "zone-boundary point k = (0, 0, 0.5)", "distance_to_the_next_valence_band_eV": 0.34}, "ground_state": {"method": "r²SCAN+rVV10", "program": "dft", "energy_above_hull_meV_per_atom": 147, "magnetic_order": "none"}, "notes_on_the_results": {"notes": ["Electrons, whose edge lies at the zone-boundary point k = (0.5, 0.5, 0): 5.86 mₑ at 14° from [11−1], 18.1 at 21° from the normal to the bc plane and 56 at 17° from b, with a harmonic mean of 12.3. Their density-of-states mass, with all bands and valleys, is 10.1 mₑ. At the edge's own wavevector, the next band lies 2.14 eV higher. Among the states within 0.1 eV of the edge, that vertical distance falls to about 2.02 eV.", "The remaining notes are on the crystal's structure and ground state.", "Its volume ends 7% smaller and its cell's a ends 6% shorter than in the measured structure from which it began. The calculation leaves out thermal and zero-point expansion.", "In our tests on crystals of molecules, so narrow a gap in r²SCAN+rVV10 was typically 25 to 40% narrower than HSE06's, which may itself be too narrow."]}, "run_times": {"this_property": ["r²SCAN+rVV10 single point with band energies, 5 runs (70 atoms, 18 k-points): from 36 s (bands at 50 k-points) to 84 s (bands at 264 k-points) on 16 vCPUs (Intel Xeon), summing to 5.2 min.", "BoltzTraP2, band interpolation and Boltzmann transport (70 atoms, 3 bands, 573 irreducible k-points): 4 s on 4 vCPUs (AMD EPYC).", "Together these used 83 vCPU-minutes."]}}